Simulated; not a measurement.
{"formula": "AcMgHgH", "space_group": "P4/nmm", "property": "Bader charges", "method": {"name": "r²SCAN, with Bader's analysis of the density", "program": "our DFT code", "known_error": "In our tests on over 100 crystals, our DFT code's and VASP's mean charges of an element differed by 0.01 e in the median, and by about 0.3 e at most, in perchlorates, where our DFT code's match a calculation with all the electrons."}, "notes": ["A Bader charge is not an oxidation state: in a salt it's usually smaller, and in an alloy it also counts how the atoms share the space.", "Our own script averages the atoms' charges, and gives any maximum of the density on a bond between two like atoms of a non-metal or metalloid to those atoms.", "Electrons between the atoms, as in an electride, count as an atom's unless the density has a maximum there.", "The values leave out spin–orbit coupling."], "values": {"mean_charges_e": {"Ac": 1.75, "Mg": 1.3, "Hg": -2.31, "H": -0.75}, "mean_basin_volumes_Å3": {"Ac": 26.7, "Mg": 9.5, "Hg": 44.3, "H": 10.0}}, "structure": {"origin_choice": 2, "cell": {"a": 4.46, "c": 9.102}, "sites": [["Ac", "2c", 0.25, 0.25, 0.3549], ["Mg", "2a", 0.75, 0.25, 0], ["Hg", "2c", 0.25, 0.25, 0.7946], ["H", "2b", 0.75, 0.25, 0.5]], "relaxed_in": "r²SCAN", "starting_structure": "a calculated one from the Alexandria database"}, "ground_state": {"method": "r²SCAN", "program": "our DFT code", "energy_above_hull_meV_per_atom": 0, "magnetic_order": "none"}, "run_times": {"this_property": ["Our DFT code, r²SCAN single point with Bader charges (8 atoms, 486 k-points): 46 s on 4 vCPUs (Intel Xeon)."]}}